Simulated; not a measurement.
{"formula": "Li4PdGeO6", "space_group": "C2", "property": "refractive index and optical absorption", "method": {"name": "r²SCAN by independent particles, moved to HSE06's gap, without excitons, local fields, phonons or spin–orbit coupling", "program": "dft", "known_error": "In our tests on 54 crystals with direct gaps over 1.2 eV, it missed the refractive index measured below the gap by 3% on average, while Abbe numbers were about a quarter too high, and absorption near the edge was often only half the measured."}, "notes": ["If this gap lies between the filled and the empty d levels of Pd, excitations within that shell can absorb light far below it.", "The onsets share the error of HSE06's gap. We have no test on such crystals, and in our tests on nine compounds of Pd, Pt or Ir without moments, none an oxide, fluoride or chloride, HSE06 missed the measured gap by 0.3 eV on average, either way.", "Coordinates of k are in the reciprocal axes of the conventional cell.", "The remaining notes are on the crystal's structure and ground state.", "In our tests on compounds of Rh, Ir, Pd, Pt or Au with oxygen or a halogen, the gap in r²SCAN was typically 30 to 50% narrower than HSE06's, which may itself be too wide."], "structure": {"cell": {"a": 5.036, "b": 8.715, "c": 5.054, "beta": 109.6}, "sites": [["Li", "2a", 0, 0, 0], ["Li", "2a", 0, 0.3241, 0], ["Li", "2a", 0, 0.6672, 0], ["Li", "2b", 0, 0.1629, 0.5], ["Pd", "2b", 0, 0.8299, 0.5], ["Ge", "2b", 0, 0.4961, 0.5], ["O", "4c", 0.2224, 0.6557, 0.7299], ["O", "4c", 0.2359, 0.4896, 0.2746], ["O", "4c", 0.243, 0.3438, 0.7281]], "relaxed_in": "r²SCAN", "starting_structure": "a calculated one from the Open Quantum Materials Database"}, "values": {"refractive_index_at_long_wavelengths": 2.14, "electronic_permittivity": 4.6, "refractive_index_at_589_nm": 2.23, "refractive_index_at_589_nm_by_polarisation": {"perpendicular to the ab plane": 2.1, "along b": 2.3, "along a": 2.3}, "birefringence_at_long_wavelengths": 0.171, "birefringence_at_589_nm": 0.204, "abbe_number": 17, "onset_of_direct_absorption_at_1_per_μm_eV": 3.98, "onset_above_band_gap_eV": 0.27, "onset_of_direct_absorption_at_10_per_μm_eV": 4.06, "direct_absorption_at_589_nm_per_μm": 0, "efficiency_of_an_ideal_solar_cell_0.5_μm_thick_by_direct_absorption_percent": 0.0}, "ground_state": {"method": "r²SCAN", "program": "dft", "energy_above_hull_meV_per_atom": 0, "magnetic_order": "none"}, "notes_on_the_results": {"notes": ["Every transition is moved up by 1.40 eV, which makes the least direct gap 3.95 eV, as in HSE06. The band gap in HSE06 is 3.71 eV, and without phonons nothing is absorbed between the two.", "The transition across r²SCAN's least direct gap, at the zone-boundary point k = (0, 1, 0.5), is forbidden or nearly so: its Kane energy 2|p|²/m is under 0.01 eV. The first transition at that point whose mean Kane energy is 1 eV or more lies 2.31 eV higher.", "The polarisations' onsets lie close together: their spread, from where one reaches 1 per μm to where all do, is 0.04 eV.", "Up to 11 eV, the mean ε₂, smoothed by 0.1 eV, has peaks of 4.5 at 4.3 eV, 9.0 at 5.2 eV and 2.2 at 7.5 eV."]}, "run_times": {"this_property": ["HSE06 single point with band energies (12 atoms, 100 k-points, bands at 7 k-points): 21 s on 16 vCPUs (AMD EPYC).", "r²SCAN single point with independent-particle optics (12 atoms, 180 k-points, 73 bands, k·p interpolation between the k-points): 26 s on 4 vCPUs (AMD EPYC).", "r²SCAN single point with independent-particle optics (12 atoms, 180 k-points, 1 k-point for the optics, 22 empty bands): 12 s on 4 vCPUs (AMD EPYC).", "Together these used 8.1 vCPU-minutes."]}}